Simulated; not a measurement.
{"material": "A free film of polar orthorhombic (Pca2₁) Hf0.5Zr0.5O2 with (010) faces, 6 layers of cations thick, at its crystal's own lattice, with 1 × (NH3 taken up) on each face of the cell", "series": ["A free film of polar orthorhombic (Pca2₁) Hf0.5Zr0.5O2 with (010) faces, 6 layers of cations thick, at its crystal's own lattice, with both faces ended alike. What changes is the ending.", "A free film of a compound in the phase polar orthorhombic (Pca2₁) with (010) faces, 6 layers of cations thick, at its crystal's own lattice, with 1 × (NH3 taken up) on each face of the cell. What changes is the compound.", "A free film of Hf0.5Zr0.5O2 with faces that come from the fluorite cube's {100}, 6 layers of cations thick, at its crystal's own lattice, with 1 × (NH3 taken up) on each face of the cell. What changes is the phase and its face.", "A free film of polar orthorhombic (Pca2₁) Hf0.5Zr0.5O2 with (010) faces, 6 layers of cations thick, at its crystal's own lattice, with n × (NH3 taken up) on each face of the cell. What changes is the number n."], "method": "Plane-wave PAW DFT in VASP 6.6.1, with static nuclei and a 600 eV cutoff, on a neutral periodic film of Zr6Hf6O24H6N2 with 14 Å of vacuum and a dipole correction. It was cut from the crystal's r²SCAN+rVV10 structure (indexed on a cell of 5.248, 5.039 and 5.061 Å at 90.0°, 90.2° and 90.0°), with a face of 5.061 × 5.248 Å at 90.2°. Hf and Zr fill alternate planes, which cross the film. Energies are on a 2×2 k-mesh that is shifted off Γ. Levels are on a 2×2 one with Γ, which can miss a band's edge, and so are HSE06's energies, as differences from r²SCAN+rVV10's. One-shot HSE06 is HSE06's energy and levels on r²SCAN+rVV10's orbitals, without self-consistency. There is no vibrational energy, substrate or electrode. The learned potential PET-MAD, with an electrostatic term of ours, relaxed 521 arrangements of a face on 1 cut of the crystal, with the inside held, and then 47 whole films. It also relaxed 5 starts made from the forms that like films take at another thickness or strain, in a smaller cell or in a like compound, or from its own with Hf and Zr exchanged. With steps from PET-MAD, r²SCAN+rVV10 relaxed 3 structures, and this is the lowest that keeps the phase. The others ended +0.05 and +0.11 eV from it. No larger cell was searched, and no other phase unless this film or a like one fell into it. Every atom was free, with no symmetry. The other functionals' values are single points on that structure and on its crystal's. By our own marks, a film keeps its phase if at most a twentieth of its middle layers' bonds break, as few are new, and as vectors they lie within 0.35 Å of the crystal's on average. A bond that moves by over 1.2 Å counts as broken.", "known_errors": ["r²SCAN+rVV10's adsorption energies of water, with no vibrations, against 10 heats measured on oxides' powders: 39% off on average (our mark is 25%), and 10 are too large in size; the changes between them are 59% off (mark 50%), and 26 of 33 go the right way. This missed our marks.", "r²SCAN+rVV10's adsorption energies of water and ammonia, with no vibrations, against 6 from thermal desorption off single faces of TiO2 and MgO: 24% off on average (our mark is 25%), and 5 are too large in size; the changes between them are 40% off (mark 50%), and 6 of 6 go the right way. This met our marks.", "r²SCAN+rVV10's surface energies with water, against 7 measured on powders: 62% off on average (our mark is 25%), and 0 are too large in size; the changes between them are 92% off (mark 50%), and 13 of 17 go the right way. This missed our marks.", "The crystals' ionisation energies in HSE06, one-shot or self-consistent, against 9 from photoemission on oxides and GaN: 7% off on average (our mark is 10%), and 3 are too large in size; the changes between them are 71% off (mark 50%), and 24 of 27 go the right way. This missed our marks.", "A search with twice the effort, from another seed, found a lower form, by over 0.02 J/m², in 3 of 34 films with an ending or moved ions that keep their phase. The largest gain was 0.09 J/m², or 8% of their mean surface energy.", "The records give the forms so found, but a film with no such start may have missed as much.", "With hydrogen on the faces, the levels depend on which of several nearly tied arrangements is lowest. In 33 of our first 94 watered films with several forms, those within 0.1 eV of each other differed by over 0.5 eV in the vacuum's step, and by up to 1.9 eV, or 30% of an ionisation energy.", "In PBEsol, Quantum ESPRESSO's energies for each area differ from VASP's by 1.1% on average, in 82 of our bare films.", "On average over the 306 of our bare Hf0.5Zr0.5O2 films that had both, one-shot HSE06 differs from self-consistent HSE06 by 0.2% in the energy for each area, +0.05 eV (+0.6%) in the ionisation energy and +0.13 eV (+2.4%) in the gap."], "doubts": ["Some of these results are doubtful; see the notes after them."], "thickness_at_the_crystal's_density_nm": 1.51, "r²SCAN+rVV10_phase": "Of the 40 bonds that its middle has as cut, it has broken 0, and it has made 0 new. As vectors they lie 0.05 Å from the crystal's. The coordination there is 6.8. So it keeps its phase.", "energies": {"about": "The film's energy over that of its crystal and the gases, for the area of its two faces, so it's their mean. The cell takes up 2 NH3, as free molecules at 0 K.", "surface_energy_J_per_m2": {"r²SCAN+rVV10": 1.177, "r²SCAN": 1.042, "PBEsol": 0.884, "LDA": 0.88, "one-shot HSE06": 1.008, "HSE06": 1.003, "spread_as_percent_of_the_main_value": 25}, "the_compound's_usual_phase": "monoclinic (P2₁/c)", "the_film's_energy_over_that_phase's_crystal_and_the_gases_meV_per_cation": {"r²SCAN+rVV10": 363.8, "r²SCAN": 342.7, "PBEsol": 299.6, "LDA": 286.4, "one-shot HSE06": 344.7, "HSE06": 343.6}, "its_own_crystal's_part_of_that_meV_per_cation": {"r²SCAN+rVV10": 38.7, "r²SCAN": 54.6, "PBEsol": 55.2, "LDA": 43.3, "one-shot HSE06": 66.1, "HSE06": 66.5}, "coverage": "3.76 × (NH3 taken up) per nm²", "energy_of_the_change_from_the_bare_film_eV": {"for": "each (NH3 taken up)", "r²SCAN+rVV10": -1.699, "r²SCAN": -1.523, "PBEsol": -1.526, "LDA": -1.898, "one-shot HSE06": -1.367, "HSE06": -1.369, "methods_agree_on_the_sign": "yes"}}, "r²SCAN+rVV10_stress": {"about": "The film's stress beyond its crystal's, as the mean of its two faces. It's positive where a face would shrink, and x is along the cell's first axis.", "surface_stress_N_per_m": {"xx": -1.97, "yy": 0.8, "xy": 0.48}}, "r²SCAN+rVV10_polarisation": {"cations'_mean_shift_against_the_anions_along_x_y_and_the_normal_A": {"in_the_crystal": [-0.288, 0.015, 0.0], "in_the_film's_middle": [-0.3, 0.016, 0.0]}, "about_that_shift": "The film's is the crystal's, plus the mean change in each middle cation's offset from the centre of the 8 anions that are its nearest in the unstrained crystal.", "that_shift_in_the_middle_along_the_crystal's_as_percent_of_it": 104}, "levels_eV": {"the_top's_vacuum_over_the_bottom's": {"r²SCAN+rVV10": 0.0, "r²SCAN": 0.0, "PBEsol": 0.0, "LDA": 0.0, "HSE06": 0.0}, "about_the_edges": "Against the vacuum beside each face. The film's own edges are its last filled and first empty levels, wherever in the film they lie. The crystal's edges are those of the bulk, placed by the mean potential at the middle layers' cations, so they leave out surface states and confinement.", "the_film's_own_edges": {"r²SCAN+rVV10": {"top": {"ionisation_energy": 5.47, "electron_affinity": 1.11}, "bottom": {"ionisation_energy": 5.47, "electron_affinity": 1.11}, "gap": 4.36}, "one-shot HSE06": {"top": {"ionisation_energy": 6.22, "electron_affinity": 0.66}, "bottom": {"ionisation_energy": 6.22, "electron_affinity": 0.66}, "gap": 5.56}, "HSE06": {"top": {"ionisation_energy": 6.16, "electron_affinity": 0.79}, "bottom": {"ionisation_energy": 6.16, "electron_affinity": 0.79}, "gap": 5.38}}, "the_crystal's_edges": {"r²SCAN+rVV10": {"top": {"ionisation_energy": 5.66, "electron_affinity": 1.09}, "bottom": {"ionisation_energy": 5.66, "electron_affinity": 1.09}, "gap": 4.57}, "one-shot HSE06": {"top": {"ionisation_energy": 6.41, "electron_affinity": 0.62}, "bottom": {"ionisation_energy": 6.41, "electron_affinity": 0.62}, "gap": 5.8}, "HSE06": {"top": {"ionisation_energy": 6.38, "electron_affinity": 0.67}, "bottom": {"ionisation_energy": 6.38, "electron_affinity": 0.67}, "gap": 5.71}}, "change_in_the_crystal's_ionisation_energy_from_the_bare_film_as_the_faces'_mean": {"r²SCAN+rVV10": -2.06, "one-shot HSE06": -2.07, "HSE06": -2.09, "methods_agree_on_the_sign": "yes"}}, "r²SCAN+rVV10_structure": {"about": "Coordinations are Hoppe's effective ones, with their weighted bond lengths. An anion's charge is Bader's, with its hydrogens'. A face's anions are those down to 1.2 Å under its outer layer of cations.", "space_group_within_0.05_A": "Pc", "its_cut_leaves_two_like_faces": true, "the_crystal": {"coordination": 6.8, "bond_A": 2.139, "bader_charge_e": 2.67, "anions": ["4 O on 3 cations at 2.11 Å, -1.33 e", "4 O on 4 cations at 2.18 Å, -1.34 e"]}, "layers_of_cations_from_the_top": {"coordination": [6.0, 6.8, 6.8, 6.8, 6.8, 6.0], "bond_A": [2.115, 2.137, 2.144, 2.144, 2.137, 2.115], "bader_charge_e": [2.59, 2.66, 2.67, 2.67, 2.66, 2.59]}, "spacings_between_them_A": [2.273, 2.701, 2.328, 2.701, 2.273], "their_changes_from_the_crystal's_percent": [-3.0, 0.2, -0.7, 0.2, -3.0], "each_face's_anions_and_any_foreign_ones_inside": {"top": ["1 NH3 on 1 cation at 2.30 Å, +0.07 e", "2 O on 2 cations at 2.01 Å, -1.27 e", "2 O on 4 cations at 2.22 Å, -1.36 e"], "bottom": ["1 NH3 on 1 cation at 2.30 Å, +0.07 e", "2 O on 2 cations at 2.01 Å, -1.27 e", "2 O on 4 cations at 2.22 Å, -1.36 e"]}, "cell_A": [[5.061, 0.0, 0.0], [-0.019, 5.248, 0.0], [0.0, 0.0, 31.8]], "fractional_positions": {"H": "0.2310 0.4123 0.7795; 0.5316 0.4192 0.7600; 0.3439 0.1557 0.7528; 0.3453 0.6564 0.2472; 0.5337 0.9199 0.2403; 0.2338 0.9134 0.2205", "N": "0.3442 0.3522 0.7552; 0.3460 0.8528 0.2449", "O": "0.8847 0.6582 0.7251; 0.3887 0.8587 0.7241; 0.9802 0.2319 0.6676; 0.4762 0.2709 0.6658; 0.4820 0.7447 0.6485; 0.9856 0.7521 0.6481; 0.6050 0.1204 0.5919; 0.1057 0.3658 0.5909; 0.1132 0.8691 0.5670; 0.6089 0.6199 0.5662; 0.4859 0.2610 0.5069; 0.9893 0.2366 0.5068; 0.9893 0.7366 0.4933; 0.4859 0.7609 0.4932; 0.6089 0.1199 0.4339; 0.1132 0.3691 0.4331; 0.1058 0.8657 0.4091; 0.6051 0.6203 0.4081; 0.9857 0.2521 0.3520; 0.4821 0.2447 0.3516; 0.4763 0.7709 0.3343; 0.9804 0.7319 0.3324; 0.3887 0.3588 0.2760; 0.8848 0.1580 0.2750", "Hf": "0.2208 0.5595 0.6944; 0.2327 0.0415 0.6219; 0.2384 0.5346 0.5365; 0.2385 0.0346 0.4636; 0.2328 0.5414 0.3782; 0.2210 0.0595 0.3056", "Zr": "0.7209 0.9367 0.6917; 0.7329 0.4576 0.6213; 0.7388 0.9641 0.5368; 0.7388 0.4641 0.4633; 0.7330 0.9575 0.3788; 0.7210 0.4366 0.3084"}}, "notes_on_the_results": {"doubts": ["The bare film that its change counts from is only metastable, 0.40 J/m² over one that has left the phase, in r²SCAN+rVV10."]}, "run_times": ["a crystal's r²SCAN+rVV10 relaxation in VASP, with steps from PET-MAD, 2 runs (12 atoms): 255 to 281 s each on 16 vCPUs (AMD EPYC, Intel Xeon).", "a search of the faces with the learned potential PET-MAD, 5 runs (36 to 44 atoms): 166 to 277 s each on 16 vCPUs (AMD EPYC, Intel Xeon).", "a film's r²SCAN+rVV10 relaxation in VASP, with steps from PET-MAD, 8 runs (36 to 44 atoms): 496 to 1,579 s each on 16 vCPUs (AMD EPYC, Intel Xeon).", "relaxations with the learned potential PET-MAD, 10 runs (36 to 44 atoms): 29 to 117 s each on 8 vCPUs (AMD EPYC, Intel Xeon).", "a film's single points in VASP, in r²SCAN+rVV10, r²SCAN, PBEsol and the LDA, with Bader's charges by critic2, 2 runs (36 to 44 atoms): 504 to 713 s each on 16 vCPUs (AMD EPYC, Intel Xeon).", "a film's one-shot HSE06 single point in VASP, after one in r²SCAN+rVV10, 2 runs (36 to 44 atoms): 392 to 423 s each on 16 vCPUs (AMD EPYC, Intel Xeon).", "a film's HSE06 single point in VASP, after one in r²SCAN+rVV10, 2 runs (36 to 44 atoms): 1,589 to 4,187 s each on 32 vCPUs (AMD EPYC).", "a crystal's single points in VASP, in r²SCAN+rVV10, r²SCAN, PBEsol and the LDA, with Bader's charges by critic2 (12 atoms): 218 s on 8 vCPUs (AMD EPYC).", "a crystal's one-shot HSE06 single point in VASP, after one in r²SCAN+rVV10, 3 runs (12 atoms): 122 to 210 s each on 8 vCPUs (AMD EPYC).", "a crystal's HSE06 single point in VASP, after one in r²SCAN+rVV10 (12 atoms): 890 s on 16 vCPUs (AMD EPYC).", "a crystal's single points in VASP, in r²SCAN+rVV10, r²SCAN, PBEsol and the LDA, with Bader's charges by critic2, 2 runs (12 atoms): 169 to 322 s each on 16 vCPUs (AMD EPYC).", "a crystal's HSE06 single point in VASP, after one in r²SCAN+rVV10, 2 runs (12 atoms): 929 to 1,161 s each on 32 vCPUs (AMD EPYC).", "a molecule's r²SCAN+rVV10 relaxation in VASP, and its single points in the other functionals (4 atoms): 344 s on 16 vCPUs (Intel Xeon)."]}